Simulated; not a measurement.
{"formula": "HfZrIr2Sb2", "space_group": "Pm", "property": "band gap", "method": {"name": "HSE06, without phonons or spin–orbit coupling, but for the values that name the coupling", "program": "dft", "known_error": "In our tests on nine compounds of Pd, Pt or Ir without moments, none an oxide, fluoride or chloride, HSE06 missed the measured gap by 0.3 eV on average, either way."}, "notes": ["In our tests on eight semiconductors of Ru or Ir, HSE06's gaps were 0.3 eV wider than measured on average, and r²SCAN's were the nearer in six.", "The change that spin–orbit coupling makes to the gap is from HSE06 made self-consistent with it.", "HSE06's band edges weren't searched for again with the coupling, so its gap with that may really be narrower."], "caution": "The crystal's structure or ground state is in some doubt; see the notes after the results.", "values": {"band_gap_eV": 2.03, "gap_type": "direct", "valence_top_at": "Γ", "conduction_bottom_at": "Γ", "least_direct_gap_eV": 2.03, "band_gap_with_spin_orbit_eV": 1.87, "least_direct_gap_with_spin_orbit_eV": 1.87}, "structure": {"cell": {"a": 8.931, "b": 4.465, "c": 13.396, "beta": 109.47}, "sites": [["Hf", "1a", 0, 0, 0], ["Hf", "1a", 0.2498, 0, 0.5004], ["Hf", "1a", 0.4998, 0, 0], ["Hf", "1b", 0.1252, 0.5, 0.7504], ["Zr", "1a", 0.7504, 0, 0.5006], ["Zr", "1b", 0.3748, 0.5, 0.2501], ["Zr", "1b", 0.6252, 0.5, 0.7506], ["Zr", "1b", 0.8751, 0.5, 0.2501], ["Ir", "1a", 0.1876, 0, 0.8752], ["Ir", "1a", 0.4365, 0, 0.3758], ["Ir", "1a", 0.688, 0, 0.8764], ["Ir", "1a", 0.939, 0, 0.3758], ["Ir", "1b", 0.062, 0.5, 0.1239], ["Ir", "1b", 0.3111, 0.5, 0.625], ["Ir", "1b", 0.5617, 0.5, 0.124], ["Ir", "1b", 0.8143, 0.5, 0.6262], ["Sb", "1a", 0.1249, 0, 0.2499], ["Sb", "1a", 0.3745, 0, 0.7503], ["Sb", "1a", 0.6247, 0, 0.2499], ["Sb", "1a", 0.876, 0, 0.7509], ["Sb", "1b", 0.0008, 0.5, 0.5006], ["Sb", "1b", 0.2498, 0.5, 0.9996], ["Sb", "1b", 0.4996, 0.5, 0.5007], ["Sb", "1b", 0.75, 0.5, 0.0002]], "relaxed_in": "r²SCAN", "starting_structure": "a calculated one from the Open Quantum Materials Database"}, "ground_state": {"method": "r²SCAN", "program": "dft", "energy_above_hull_meV_per_atom": 0, "band_gap_eV": 1.66, "band_gap_with_spin_orbit_eV": 1.51, "magnetic_order": "none"}, "notes_on_the_results": {"notes": ["The remaining notes are on the crystal's structure and ground state.", "The ground state's band edges weren't searched for again with spin–orbit coupling, so its gap with that may be too wide."]}, "run_times": {"this_property": ["HSE06 single point with band energies (24 atoms, 18 k-points, bands at 9 k-points): 1.9 min on 16 vCPUs (AMD EPYC).", "HSE06 single point (24 atoms, 8 k-points): 29 s on 16 vCPUs (AMD EPYC).", "HSE06+SOC single point (24 atoms, 8 k-points): 2.8 min on 32 vCPUs (AMD EPYC).", "Together these used 2.1 vCPU-hours."]}}